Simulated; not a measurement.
{"formula": "Mg2CuAg", "space_group": "P4/mmm", "property": "Bader charges", "method": {"name": "r²SCAN, with Bader's analysis of the density", "program": "our DFT code", "known_error": "In our tests on over 100 crystals, our DFT code's and VASP's mean charges of an element differed by 0.01 e in the median, and by about 0.3 e at most, in perchlorates, where our DFT code's match a calculation with all the electrons."}, "notes": ["A Bader charge is not an oxidation state: in a salt it's usually smaller, and in an alloy it also counts how the atoms share the space.", "Our own script averages the atoms' charges, and gives any maximum of the density on a bond between two like atoms of a non-metal or metalloid to those atoms.", "Electrons between the atoms, as in an electride, count as an atom's unless the density has a maximum there."], "values": {"mean_charges_e": {"Mg": 1.55, "Cu": -1.42, "Ag": -1.69}, "mean_basin_volumes_Å3": {"Mg": 6.1, "Cu": 25.3, "Ag": 29.2}}, "structure": {"cell": {"a": 4.539, "c": 3.238}, "sites": [["Mg", "2e", 0, 0.5, 0.5], ["Cu", "1a", 0, 0, 0], ["Ag", "1c", 0.5, 0.5, 0]], "relaxed_in": "r²SCAN", "starting_structure": "a calculated one from the Alexandria database"}, "ground_state": {"method": "r²SCAN", "program": "our DFT code", "energy_above_hull_meV_per_atom": 45, "magnetic_order": "none"}, "run_times": {"this_property": ["Our DFT code, r²SCAN single point with Bader charges (4 atoms, 3,146 k-points): 17 s on 4 vCPUs (AMD EPYC)."]}}